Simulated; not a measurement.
{"formula": "Nb2B3", "space_group": "Cmcm", "property": "electric field gradients and quadrupole couplings", "method": {"name": "r²SCAN", "program": "dft", "known_error": "In our tests on 74 crystals, 83 quadrupole couplings of various elements lay typically 10% from the measured ones, and within 25% four times in five, though small ones can be far off."}, "notes": ["The gradients are for atoms at rest. Vzz is the tensor's principal value of largest size. A coupling is the size of eQVzz/h, for the isotope's tabulated quadrupole moment Q (Stone, IAEA, INDC(NDS)-0833, 2021). A site's number counts its element's sites in the structure's order."], "caution": "Some of these results are doubtful; see the notes after them.", "values": {"sites": {"Nb1": {"Vzz_1e21_V_per_m2": 4.66, "asymmetry": 0.45, "isotope": "93Nb", "quadrupole_coupling_size_MHz": 36.1, "highest_NQR_line_MHz": 5.92}, "Nb2": {"Vzz_1e21_V_per_m2": -2.49, "asymmetry": 0.37, "isotope": "93Nb", "quadrupole_coupling_size_MHz": 19.3, "highest_NQR_line_MHz": 3.17}, "B1": {"Vzz_1e21_V_per_m2": 0.25, "asymmetry": 0.12, "Vzz_axis": "along c", "isotope": "11B", "quadrupole_coupling_size_MHz": 0.244, "highest_NQR_line_MHz": 0.122}, "B2": {"Vzz_1e21_V_per_m2": -0.06, "asymmetry": 0.06, "Vzz_axis": "along b (towards a neighbouring B)", "isotope": "11B", "quadrupole_coupling_size_MHz": 0.057, "highest_NQR_line_MHz": 0.028}, "B3": {"Vzz_1e21_V_per_m2": -0.23, "asymmetry": 0.71, "Vzz_axis": "along a", "isotope": "11B", "quadrupole_coupling_size_MHz": 0.225, "highest_NQR_line_MHz": 0.121}}}, "structure": {"cell": {"a": 3.308, "b": 19.487, "c": 3.128}, "sites": [["Nb", "4c", 0, 0.0689, 0.25], ["Nb", "4c", 0, 0.7975, 0.25], ["B", "4c", 0, 0.3844, 0.25], ["B", "4c", 0, 0.477, 0.25], ["B", "4c", 0, 0.6652, 0.25]], "relaxed_in": "r²SCAN", "starting_structure": "a calculated one from the Materials Project"}, "ground_state": {"method": "r²SCAN", "program": "dft", "energy_above_hull_meV_per_atom": 0, "magnetic_order": "none"}, "notes_on_the_results": {"notes": ["By Löwdin's projections, B1's p orbital along the axis of Vzz holds 0.82 electrons, and the two across it 0.88 each on average; B2's p orbital along the axis of Vzz holds 0.84 electrons, and the two across it 0.87 each on average; B3's p orbital along the axis of Vzz holds 0.91 electrons, and the two across it 0.85 each on average. These counts move charge from anions to cations, so they compare only between sites with like neighbours, and to about 0.03 electron. So small an imbalance says little about the gradient.", "At Nb1 and Nb2, a coarser mesh of k-points may change the gradient by up to a quarter, or by 0.04 × 10²¹ V/m² where it is small."]}, "run_times": {"this_property": ["r²SCAN single point with electric field gradients, 2 runs (10 atoms): 10 s (3,888 k-points) and 11 s (1,920 k-points) on 16 vCPUs (AMD EPYC).", "r²SCAN single point (10 atoms, 864 k-points): 37 s on 4 vCPUs (Intel Xeon).", "Together these used 8.1 vCPU-minutes."]}}